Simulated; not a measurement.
{"formula": "NaTl(BF4)2", "space_group": "P-3", "property": "spin–orbit splittings at the band edges", "method": {"name": "r²SCAN with spin–orbit coupling", "program": "dft", "known_error": "In our tests on 11 semiconductors with no atom heavier than tellurium, r²SCAN's split-off energies were typically 5% under the measured ones (in Carrier and Wei, arXiv:cond-mat/0403409), while its gaps are usually too narrow, and its spin splittings have had only one test against measurement (Sakano et al., arXiv:1205.3005)."}, "notes": ["The bands, and so the gap, were made self-consistent with spin–orbit coupling, with no atom moved.", "The crystal has an inversion, which with time reversal keeps every level twofold, so no band's spins are split.", "Coordinates of k are in the reciprocal axes of the conventional cell.", "The remaining notes are on the crystal's structure and ground state.", "Without spin–orbit coupling, the gap in r²SCAN of a halide of Tl or Pb is typically about 10% too narrow.", "With spin–orbit coupling a gap in r²SCAN is usually too narrow, so it needn't be nearer the real one than the gap without."], "structure": {"cell": {"a": 5.101, "c": 7.927}, "sites": [["Na", "1a", 0, 0, 0], ["Tl", "1b", 0, 0, 0.5], ["B", "2d", "1/3", "2/3", 0.2411], ["F", "2d", "1/3", "2/3", 0.4189], ["F", "6g", 0.1089, 0.3824, 0.1839]], "relaxed_in": "r²SCAN", "starting_structure": "a calculated one from the Alexandria database"}, "values": {"r²SCAN_gap_without_the_coupling_eV": 6.75, "r²SCAN_gap_with_the_coupling_eV": 6.34, "valence_top_at": "near k = (0.67, −0.33, 0.17)", "conduction_bottom_at": "A", "valence_spin_splitting_meV": 0, "valence_spin_splitting_coefficient_α_eV_Å": 0, "conduction_spin_splitting_meV": 0, "conduction_spin_splitting_coefficient_α_eV_Å": 0}, "ground_state": {"method": "r²SCAN", "program": "dft", "energy_above_hull_meV_per_atom": 7, "magnetic_order": "none"}, "notes_on_the_results": {"notes": ["Without the coupling, neither edge is a threefold level that lies clear of the other bands, so no split-off energy is given."]}, "run_times": {"this_property": ["r²SCAN+SOC single point with band energies (12 atoms, 75 k-points, with a search for the band edges over many further k-points): 14 s on 16 vCPUs (Intel Xeon)."]}}